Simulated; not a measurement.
{"formula": "Ba2Ag2ZnO2Se2", "space_group": "Cmce", "property": "dielectric response", "method": {"name": "r²SCAN perturbation theory, at 0 K", "program": "dft", "known_error": "In our tests against measurements, in r²SCAN, electronic permittivities over 5, in transition metals' compounds, were typically 16% too high (12 crystals)."}, "notes": ["The indices and the reflectance, at normal incidence, hold well below the gap and above the vibrations, and the polarisability is by Clausius and Mossotti's relation. A single permittivity is a mean over directions, and the single index and the reflectance follow from the mean electronic permittivity. The principal indices are listed lowest first, and the birefringence is their spread.", "Tensors have x along a and y in the plane of a and b, and a Born tensor is that of the atom at its site's listed position, with a row for each direction of the field.", "The listed frequencies are harmonic, at Γ and transverse, with each degenerate set given once, and a negative one is imaginary. Stability away from Γ wasn't calculated.", "The remaining notes are on the crystal's structure and ground state.", "r²SCAN puts Cu's and Ag's filled d levels too high, so such a compound's gap is typically 0.6 to 1.1 eV too narrow, and can close."], "caution": "Some of these results are doubtful; see the notes after them.", "values": {"static_permittivity": null, "electronic_permittivity": 6.14, "ionic_permittivity": null, "refractive_index": 2.48, "principal_refractive_indices": [2.472, 2.472, 2.492], "birefringence": 0.019, "reflectance_below_the_gap": 0.181, "electronic_polarisability_Å3_per_formula_unit": 27.9, "static_permittivity_tensor": null, "electronic_permittivity_tensor": [[6.21, 0, 0], [0, 6.11, 0], [0, 0, 6.11]], "born_charges_e": [{"site": "Ag", "mean": 1.08, "tensor": [[0.78, 0, 0], [0, 1.22, 0], [0, 0, 1.22]]}, {"site": "Ba", "mean": 2.92, "tensor": [[3.33, 0, 0], [0, 2.72, -0.07], [0, 0.07, 2.72]]}, {"site": "Zn", "mean": 2.18, "tensor": [[2.23, 0, 0], [0, 2.16, -0.05], [0, -0.05, 2.16]]}, {"site": "O", "mean": -2.69, "tensor": [[-2.94, 0, 0], [0, -2.56, -0.07], [0, -0.07, -2.56]]}, {"site": "Se", "mean": -2.4, "tensor": [[-2.29, 0, 0], [0, -2.46, 0.03], [0, 0.04, -2.46]]}], "infrared_active_frequencies_cm-1": [-37, -35, 45, 48, 48, 57, 66, 105, 106, 108, 120, 132, 132, 145, 148, 156, 158, 283, 283, 316, 596, 596], "permittivity_that_each_adds": null, "other_optical_frequencies_cm-1": [45, 55, 57, 57, 65, 67, 69, 78, 82, 82, 96, 97, 106, 117, 132, 137, 137, 142, 145, 147, 152, 166, 187, 207, 207, 217, 367, 402, 581], "highest_polar_longitudinal_frequency_cm-1": 609}, "structure": {"cell": {"a": 20.159, "b": 6.063, "c": 6.063}, "sites": [["Ag", "8e", 0.25, 0.2476, 0.25], ["Ba", "8d", 0.4131, 0, 0], ["Zn", "4a", 0, 0, 0], ["O", "8f", 0, 0.2156, 0.2156], ["Se", "8d", 0.163, 0, 0]], "relaxed_in": "r²SCAN", "starting_structure": "a calculated one from the Materials Project"}, "ground_state": {"method": "r²SCAN", "program": "dft", "energy_above_hull_meV_per_atom": 21, "magnetic_order": "none"}, "notes_on_the_results": {"notes": ["The static permittivity is too unsure to count as a result. A vibration at Γ is imaginary, at 37i cm⁻¹, so in r²SCAN the crystal would distort, unless zero-point motion or heat holds it. The ions' response holds only at a minimum. Moving the atoms along the vibration at 37i cm⁻¹ would lower the space group to Cmc2_1. From the electrons and the real vibrations alone, the static permittivity would be 22.3 along a, 16.0 along b and 16.1 along c, with a mean of 18.1. That leaves out a polar vibration that came out imaginary or at zero, so a real crystal's value may be far higher for a field along that vibration's dipole.", "The lowest optical vibration's kinetic energy is 58% Zn and 32% Ba, and the highest one's 71% O and 29% Zn.", "The structure's symmetry forbids piezoelectricity."]}, "run_times": {"this_property": ["r²SCAN DFPT Γ-point phonons, permittivity and Born charges with their ground state (18 atoms, 48 k-points, further k-points of its own for the field's response): 3.7 min on 4 vCPUs (AMD EPYC 9R45).", "r²SCAN DFPT Γ-point phonons with their ground state (18 atoms, 200 k-points): 84 s on 16 vCPUs (AMD EPYC 9R45).", "Together these used 37 vCPU-minutes."]}}